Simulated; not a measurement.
{"formula": "ScCuIn2", "space_group": "I4/mmm", "property": "relaxed structure and formation energy", "method": {"name": "r²SCAN", "program": "dft", "known_error": "On alloys and other crystals with few anions or none in our tests, it missed measured formation enthalpies by 0.05 eV per atom and volumes by 1.5% on average. Its competing phases and elements may have used any of our builds. Put on one zero, their energies agreed within 0.13 meV per atom in nine of ten, but about one magnetic run in fifty ended in another state."}, "notes": ["A learned potential took the relaxation's first steps, and DFT finished it. No distortion of lower symmetry was looked for, except any that an order of spins or orbitals brings, so the crystal may be unstable against one.", "The hull is built from a list of measured and predicted phases of these elements, in the same method. Most of those were relaxed by a learned potential and then loosely by DFT, which in a few left the potential's cell as it was.", "In our tests the cohesive energies of 22 transition metals missed by 0.4 eV per atom on average, and a compound carries its elements' errors in proportion.", "The states at the Fermi level are averaged over about 0.1 eV.", "A label such as In1 counts that element's sites, in the structure's order.", "The formation energy is relative to hcp Sc (ferromagnetic in r²SCAN, unlike the real metal; the moments lower that metal by about 40 meV per Sc atom), fcc Cu and tetragonal In.", "Our list of phases has no other structure of this formula, so none was compared."], "structure": {"cell": {"a": 4.445, "c": 15.712}, "sites": [["Sc", "4e", 0, 0, 0.1372], ["Cu", "4d", 0, 0.5, 0.25], ["In", "4c", 0, 0.5, 0], ["In", "4e", 0, 0, 0.3465]], "relaxed_in": "r²SCAN", "before_relaxation": {"source": "a calculated one from the Alexandria database", "space_group": "I4/mmm", "cell": {"a": 4.478, "c": 15.919}, "sites": [["Sc", "4e", 0, 0, 0.1373], ["Cu", "4d", 0, 0.5, 0.25], ["In", "4c", 0, 0.5, 0], ["In", "4e", 0, 0, 0.3473]]}}, "values": {"formation_energy_eV_per_atom": -0.376, "energy_above_hull_meV_per_atom": 11, "cohesive_energy_eV_per_atom": 3.56, "band_gap_eV": 0.0, "states_at_fermi_level_per_eV_per_atom": 0.29, "unenhanced_sommerfeld_coefficient_mJ_per_K2_per_mol_of_atoms": 0.68, "density_g_per_cm3": 7.24, "volume_Å3_per_atom": 19.4, "magnetic_order": "none", "dimensions_of_bonding": 3, "is_polar": false, "nearest_neighbours_Å": {"Cu–In": 2.69, "Sc–Cu": 2.84, "Sc–In": 3.1}, "neighbours": {"Sc": "4 Cu at 2.84 Å and 9 In (4 at 3.10, 4 at 3.15 and 1 at 3.29 Å)", "Cu": "4 In at 2.69 Å, 4 Sc at 2.84 Å and 4 Cu at 3.14 Å [distorted cuboctahedron]", "In1": "4 Sc at 3.10 Å and 8 In (4 at 3.14 and 4 at 3.28 Å) [cuboctahedron]", "In2": "4 Cu at 2.69 Å, 5 Sc (4 at 3.15 and 1 at 3.29 Å) and 4 In at 3.28 Å"}, "lowest_mixture_of_other_formulas": [{"formula": "ScIn2", "space_group": "Cmmm", "share_of_atoms": 0.375, "formation_energy_eV_per_atom": -0.467, "structure_is_from": "the Materials Project"}, {"formula": "ScCu4In", "space_group": "F-43m", "share_of_atoms": 0.375, "formation_energy_eV_per_atom": -0.3, "structure_is_from": "the Materials Project"}, {"formula": "ScIn3", "space_group": "Pm-3m", "share_of_atoms": 0.25, "formation_energy_eV_per_atom": -0.396, "structure_is_from": "the Materials Project"}], "energy_above_that_mixture_meV_per_atom": 11}, "notes_on_the_results": {"notes": ["The relaxed crystal is itself among the listed phases, one from Alexandria.", "No lower state came from starting with parallel spins.", "Its electrons could fill whole bands, but these overlap the next by at least 1.51 eV."]}, "run_times": {"relaxation_and_ground_state": ["The learned potential PET-MAD, first guess at the structure, which DFT may not use (8 atoms): 12 s on 4 vCPUs (AMD EPYC).", "r²SCAN single point, 5 runs (8 atoms): from 5 s (243 k-points, light settings) to 26 s (243 k-points, spin-polarised, light settings) on 4 vCPUs, summing to 60 s.", "r²SCAN relaxation, 2 runs (8 atoms): 9 s (243 k-points, 4 steps) and 23 s (576 k-points, 5 steps) on 4 vCPUs (Intel Xeon 6975P-C).", "r²SCAN single point with band energies (8 atoms, 400 k-points, bands at 172 k-points): 12 s on 4 vCPUs (AMD EPYC 9R45).", "Together these used 7.7 vCPU-minutes."]}}